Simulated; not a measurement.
{"formula": "Ca3Nb4O12F2", "space_group": "R-3m", "property": "refractive index and optical absorption", "method": {"name": "r²SCAN by independent particles, moved to HSE06's gap, without excitons, local fields, phonons or spin–orbit coupling", "program": "dft", "known_error": "In our tests on 54 crystals with direct gaps over 1.2 eV, it missed the refractive index measured below the gap by 3% on average, while Abbe numbers were about a quarter too high, and absorption near the edge was often only half the measured."}, "notes": ["The onsets share the error of HSE06's gap. In our tests on 35 oxides of early transition metals to which it gave over 4 eV, HSE06's gap was always wider than the measured one, mostly an edge of absorption, by 1.0 eV on average.", "Coordinates of k are in the reciprocal axes of the conventional cell.", "The remaining notes are on the crystal's structure and ground state.", "In a wide-gap oxide of Ti, V, Nb, Ta, Mo or W, the gap in r²SCAN is typically 0 to 15% below the measured edge of absorption, by our tests."], "values": {"refractive_index_at_long_wavelengths": 2.08, "electronic_permittivity": 4.32, "refractive_index_at_589_nm": 2.15, "refractive_index_at_589_nm_by_polarisation": {"across c": 2.18, "along c": 2.09}, "birefringence_at_long_wavelengths": 0.071, "birefringence_at_589_nm": 0.084, "abbe_number": 22, "onset_of_direct_absorption_at_1_per_μm_eV": 4.6, "onset_above_band_gap_eV": 0.39, "onset_of_direct_absorption_at_10_per_μm_eV": 5.08, "direct_absorption_at_589_nm_per_μm": 0, "efficiency_of_an_ideal_solar_cell_0.5_μm_thick_by_direct_absorption_percent": 0.0}, "structure": {"cell": {"a": 7.425, "c": 17.81}, "sites": [["Ca", "9d", 0.5, 0, 0.5], ["Nb", "3b", 0, 0, 0.5], ["Nb", "9e", 0.5, 0, 0], ["O", "18h", 0.1234, 0.8766, 0.6913], ["O", "18h", 0.1304, 0.8696, 0.4417], ["F", "6c", 0, 0, 0.1379]], "relaxed_in": "r²SCAN", "starting_structure": "a calculated one from the Materials Project"}, "ground_state": {"method": "r²SCAN", "program": "dft", "energy_above_hull_meV_per_atom": 39, "magnetic_order": "none"}, "notes_on_the_results": {"notes": ["Every transition is moved up by 1.04 eV, which makes the least direct gap 4.52 eV, as in HSE06. The band gap in HSE06 is 4.21 eV, and without phonons nothing is absorbed between the two.", "The transition across r²SCAN's least direct gap, at the zone-boundary point k = (0.5, 0, 0.5), is weak: its Kane energy 2|p|²/m is 0.15 eV, as a mean over polarisations (0.22 across c and 0.00 along c). The first transition at that point whose mean Kane energy is 1 eV or more lies 0.66 eV higher.", "The polarisations' onsets lie close together: their spread, from where one reaches 1 per μm to where all do, is 0.07 eV.", "Up to 12 eV, the mean ε₂, smoothed, has peaks of 12 at 5.7 eV and 4.6 at 9.9 eV.", "The remaining notes are on the crystal's structure and ground state.", "Another structure of this formula, in space group P4_332, lies 17 meV per atom below the crystal."]}, "run_times": {"this_property": ["HSE06 single point with band energies (21 atoms, 3×3×3 k-mesh, bands at 5 k-points): 28 s on 16 vCPUs (AMD EPYC).", "r²SCAN single point with independent-particle optics, 2 runs (21 atoms, 4×4×4 k-mesh): 17 s (1 k-point for the optics, 68 empty bands) and 8.0 min (97 empty bands) on 4 vCPUs (AMD EPYC).", "Together these used 41 vCPU-minutes."]}}